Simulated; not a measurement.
{"formula": "SnS", "space_group": "I4/m", "property": "electric field gradients and quadrupole couplings", "method": {"name": "r²SCAN+rVV10", "program": "dft", "known_error": "In our tests on 74 crystals, 83 quadrupole couplings of various elements lay typically 10% from the measured ones, and within 25% four times in five, though small ones can be far off."}, "notes": ["The gradients are for atoms at rest. Vzz is the tensor's principal value of largest size. A coupling is the size of eQVzz/h, for the isotope's tabulated quadrupole moment Q (Stone, IAEA, INDC(NDS)-0833, 2021).", "Spin–orbit coupling is left out, which can move the gradients at and beside Sn. In our tests it moved some heavy elements' by next to nothing, and Bi's in Bi₂Se₃ by over half."], "caution": "The crystal's structure or ground state is in some doubt; see the notes after the results.", "values": {"sites": {"Sn": {"Vzz_1e21_V_per_m2": -15.8, "asymmetry": 0.68}, "S": {"Vzz_1e21_V_per_m2": -5.74, "asymmetry": 0.24, "Vzz_axis": "at right angles to c (towards a neighbouring Sn)", "isotope": "33S", "quadrupole_coupling_size_MHz": 9.63, "highest_NQR_line_MHz": 4.86}}}, "structure": {"cell": {"a": 11.189, "c": 3.728}, "sites": [["Sn", "8h", 0.1028, 0.2187, 0], ["S", "8h", 0.1359, 0.6634, 0]], "relaxed_in": "r²SCAN+rVV10", "starting_structure": "a calculated one from the Alexandria database"}, "ground_state": {"method": "r²SCAN+rVV10", "program": "dft", "energy_above_hull_meV_per_atom": 112, "magnetic_order": "none"}, "notes_on_the_results": {"notes": ["By Löwdin's projections, S's p orbital along the axis of Vzz holds 1.64 electrons, and the two across it 1.47 each on average. These counts move charge from anions to cations, so they compare only between sites with like neighbours, and to about 0.03 electron. In our tests an imbalance of under 0.2 electron followed the gradient poorly.", "The remaining notes are on the crystal's structure and ground state.", "The crystal lies 112 meV per atom above another structure of this formula, a measured one (COD 8104281) in space group Pnma.", "At its size, the gap in r²SCAN+rVV10 is typically 20 to 40% too narrow, by our tests, and can be under half the real one."]}, "run_times": {"this_property": ["r²SCAN+rVV10 single point with electric field gradients (8 atoms, 160 k-points): 21 s on 4 vCPUs (Intel Xeon).", "r²SCAN+rVV10 single point (8 atoms, 160 k-points): 25 s on 4 vCPUs (Intel Xeon).", "Together these used 3.1 vCPU-minutes."]}}